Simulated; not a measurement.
{"formula": "MnTiMoO6", "space_group": "P4_2nm", "property": "effective masses", "method": {"name": "r²SCAN+U without spin–orbit coupling or phonons, as the bare bands' conductivity masses, averaged over each edge's carriers at 300 K", "program": "The DFT code and BoltzTraP2 26.3.1"}, "notes": ["A carrier's mass is the harmonic mean over directions.", "The distance to the next band is the least at one k-point, among the states within 0.1 eV of the edge.", "A density-of-states mass is that of one band with both spins which would hold as many carriers.", "The moments are held in their order, which a real crystal may have lost at 300 K. Another order, even of nearly the same energy, can halve or double a heavy mass.", "These masses can depend strongly on the U, and with the same U two codes differed by a quarter in one of our tests. Real carriers in such a crystal may hop as small polarons, which are left out.", "Coordinates of k are in the reciprocal axes of the conventional cell.", "The remaining notes are on the crystal's structure and ground state.", "The gap in r²SCAN+U may be too narrow, but a U on Mo or W can also open a gap in a crystal that is really a metal.", "r²SCAN+U can choose the wrong magnetic order, or give one to a crystal that really has none."], "caution": "Some of these results are doubtful; see the notes after them.", "values": {"electron_mass_mₑ": 1.3, "electron_masses_by_direction_mₑ": {"in the ab plane": 1.7, "along c": 0.84}, "electron_density_of_states_mass_mₑ": 1.1, "effective_density_of_conduction_states_at_300_K_per_cm3": 2.8e+19, "conduction_bottom_at": "Γ", "distance_to_the_next_conduction_band_of_its_spin_eV": 0.29, "distance_to_the_conduction_bottom_of_the_other_spin_eV": 1.19, "hole_mass_mₑ": 4.6, "hole_masses_by_direction_mₑ": {"in the ab plane": 3.5, "along c": 11}, "hole_density_of_states_mass_mₑ": 5.8, "effective_density_of_valence_states_at_300_K_per_cm3": 3.5e+20, "valence_top_at": "Γ", "distance_to_the_next_valence_band_of_its_spin_eV": 0.0, "distance_to_the_valence_top_of_the_other_spin_eV": 0.82}, "structure": {"cell": {"a": 4.548, "c": 9.254}, "sites": [["Mn", "2a", 0, 0, 0], ["Ti", "2a", 0, 0, 0.338], ["Mo", "2a", 0, 0, 0.667], ["O", "4c", 0.1992, 0.1992, 0.4973], ["O", "4c", 0.2013, 0.2013, 0.8267], ["O", "4c", 0.2049, 0.2049, 0.173]], "relaxed_in": "r²SCAN+U (U = 1.7 eV on Mn, 1.4 eV on Ti and 2.7 eV on Mo)", "starting_structure": "a calculated one from the Alexandria database"}, "ground_state": {"method": "r²SCAN+U", "program": "dft", "energy_above_hull_meV_per_atom": 62, "magnetic_order": "ferromagnetic"}, "notes_on_the_results": {"notes": ["Two bands of one spin meet at the valence top, to within 5 meV.", "HSE06 puts the conduction bottom near k = (0.5, 0.22, 0.5), so the electrons' masses may differ from these.", "HSE06 puts the valence top near k = (0.2, 0.2, 0), so the holes' masses may differ from these.", "The gap of these bands, 0.69 eV, is well under HSE06's, 1.34, but HSE06 can overstate the gaps of such compounds, so either may be the nearer."], "on_the_method": {"known_error": "We have no test on magnets or on bands as narrow as its holes', whose masses depend strongly on the functional and the U, and whose real carriers often hop as small polarons."}}, "run_times": {"this_property": ["r²SCAN+U single point with band energies, 6 runs (18 atoms, 192 k-points, spin-polarised): from 19 s (bands at 40 k-points) to 84 s (bands at 320 k-points) on 16 vCPUs (AMD EPYC), summing to 5.2 min.", "BoltzTraP2, band interpolation and Boltzmann transport (18 atoms, 6 bands, 485 irreducible k-points): 17 s on 4 vCPUs (AMD EPYC).", "Together these used 84 vCPU-minutes."]}}